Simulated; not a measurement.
{"formula": "Ag2InGaTe4", "space_group": "I-4", "property": "point defect", "of": {"defect": "In on Ga's site"}, "method": {"name": "HSE06 supercell at one k-point, with the atoms held where r²SCAN+rVV10 left them after a search in PBEsol, and corrected for its size", "program": "VASP 6.6.1, with our DFT code for the band gap and the permittivities, and pydefect 0.10.1 for the correction", "known_error": "This sort of defect wasn't checked systematically, but donors' levels deeper than 0.1 eV were 0.3 eV from measured ones on average, and anion vacancies' 0.5 eV."}, "notes": ["Charges from +2 to −2 were calculated, in a supercell of 48 atoms whose images lie 11.9 Å apart. There, at one mean-value k-point, away from Γ, VASP relaxed 15 defect structures with PBEsol, and then, with r²SCAN+rVV10, the best at each charge that the defect held. A relaxation stops, often at its first step in the second functional, once it is predicted to gain under 4 meV more in the first or 8 meV in the second, and that gain is counted. One that runs out of steps may have up to 50 meV left. The size correction (after Kumagai and Oba) uses a static permittivity of 11.9 to 12.5 by axis.", "An electron that might trap itself beside it wasn't sought. Only the nearest neighbours are listed, so longer bonds may be left out.", "The remaining notes are on the crystal's structure and ground state.", "r²SCAN+rVV10 puts Cu's and Ag's filled d levels too high, so such a compound's gap is typically 0.6 to 1.1 eV too narrow, and can close.", "With spin–orbit coupling a gap in r²SCAN+rVV10 is usually too narrow, so it needn't be nearer the real one than the gap without."], "values": {"host_band_gap_eV": 1.13, "stable_charges": [0], "transition_levels": []}, "structure": {"cell": {"a": 6.398, "c": 12.418}, "sites": [["Ag", "2a", 0, 0, 0], ["Ag", "2c", 0, 0.5, 0.25], ["In", "2b", 0, 0, 0.5], ["Ga", "2d", 0, 0.5, 0.75], ["Te", "8g", 0.2373, 0.2573, 0.8697]], "relaxed_in": "r²SCAN+rVV10", "starting_structure": "a calculated one from the Materials Project"}, "ground_state": {"method": "r²SCAN+rVV10", "program": "our DFT code", "energy_above_hull_meV_per_atom": 2, "magnetic_order": "none"}, "notes_on_the_results": {"notes": ["VASP then ran HSE06 on one of the defect's structures and on the perfect cell, with the atoms held. Those are the states that were stable in r²SCAN or might become so, and the hybrid hasn't tested any other charge. The valence-band top is the perfect cell's highest level, moved by r²SCAN's step from its k-point to the true top, and the gap of 1.1 eV is HSE06's by our DFT code. These values leave out spin–orbit coupling, which narrows the ground state's gap by 0.19 eV.", "The defect is neutral at every Fermi level, with no level found in the gap. No positive state was found to be stable in the gap. No negative state was found to be stable in the gap.", "Counting from the valence-band top, the study from r²SCAN+rVV10's energies, in the same gap, has no level in the gap.", "At a charge of 0, it has 4 Te at 2.79 Å, where Ga had 4 Te at 2.63 Å."]}, "run_times": {"this_property": ["Our DFT code, r²SCAN single point, 2 runs (8 atoms): 10 s (36 k-points) and 18 s (144 k-points) on 4 vCPUs (AMD EPYC).", "Our DFT code, r²SCAN single point with band energies, 3 runs (8 atoms): from 9 s (75 k-points, bands at 4 k-points) to 27 s (5×5×5 k-mesh, bands at 80 k-points) on 4 vCPUs (AMD EPYC), summing to 49 s.", "Our DFT code, HSE06 single point, 2 runs (8 atoms, 75 k-points): 35 to 38 s each on 16 vCPUs (AMD EPYC).", "Our DFT code, r²SCAN DFPT Γ-point phonons, permittivity and Born charges with their ground state (8 atoms, 144 k-points, further k-points of its own for the field's response): 1.9 min on 16 vCPUs (AMD EPYC).", "pydefect, finite-size charge corrections, 12 runs: 2 to 3 s each on 4 vCPUs (AMD EPYC), summing to 30 s.", "Its runs, timed or not, include those on the perfect crystal, and the semilocal search for the defect's structures."]}}